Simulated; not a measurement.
{"formula": "Rb3KO2", "space_group": "C2/m", "property": "refractive index and optical absorption", "method": {"name": "r²SCAN+rVV10 by independent particles, moved to HSE06's gap, without excitons, local fields, phonons or spin–orbit coupling", "program": "dft", "known_error": "In our tests on 54 crystals with direct gaps over 1.2 eV, it missed the refractive index measured below the gap by 3% on average, while Abbe numbers were about a quarter too high, and absorption near the edge was often only half the measured."}, "notes": ["The onsets share the error of HSE06's gap. In our tests on 150 semiconductors to which it gave 1 to 4 eV, HSE06 missed the measured gap by 0.3 eV on average, and was up to about 1 eV too narrow in ionic ones.", "The remaining notes are on the crystal's structure and ground state.", "The gap in r²SCAN+rVV10 is typically 20 to 30% too narrow, by our tests."], "caution": "The crystal's structure or ground state is in some doubt; see the notes after the results.", "structure": {"cell": {"a": 15.519, "b": 4.652, "c": 8.122, "beta": 100.35}, "sites": [["Rb", "4i", 0.0588, 0, 0.1916], ["Rb", "4i", 0.1871, 0, 0.5648], ["Rb", "4i", 0.3162, 0, 0.9414], ["K", "4i", 0.4378, 0, 0.3185], ["O", "4i", 0.1247, 0, 0.8677], ["O", "4i", 0.3821, 0, 0.6193]], "relaxed_in": "r²SCAN+rVV10", "starting_structure": "a calculated one from the Alexandria database"}, "values": {"refractive_index_at_long_wavelengths": 1.77, "electronic_permittivity": 3.13, "refractive_index_at_589_nm": 1.84, "refractive_index_at_589_nm_by_polarisation": {"at 38° from c": 1.83, "at 48° from a": 1.84, "along b": 1.84}, "birefringence_at_long_wavelengths": 0.008, "birefringence_at_589_nm": 0.01, "abbe_number": 14, "onset_of_direct_absorption_at_1_per_μm_eV": 3.54, "onset_above_band_gap_eV": 0.69, "onset_of_direct_absorption_at_10_per_μm_eV": 3.98, "direct_absorption_at_589_nm_per_μm": 0, "efficiency_of_an_ideal_solar_cell_0.5_μm_thick_by_direct_absorption_percent": 0.9}, "ground_state": {"method": "r²SCAN+rVV10", "program": "dft", "energy_above_hull_meV_per_atom": 7, "magnetic_order": "none"}, "notes_on_the_results": {"notes": ["Every transition is moved up by 1.00 eV, which makes the least direct gap 3.02 eV, as in HSE06. The band gap in HSE06 is 2.86 eV, and without phonons nothing is absorbed between the two.", "The transition across r²SCAN+rVV10's least direct gap, at Γ, is forbidden or nearly so: its Kane energy 2|p|²/m is under 0.01 eV. The first transition at that point whose mean Kane energy is 1 eV or more lies 0.53 eV higher.", "Direct absorption that is under 1 per μm, but can still matter in a thick piece, begins at the least direct gap of 3.02 eV.", "The polarisations' onsets lie close together: their spread, from where one reaches 1 per μm to where all do, is 0.01 eV.", "Up to 10 eV, the mean ε₂, smoothed by 0.1 eV, has peaks of 7.3 at 4.7 eV, 2.9 at 7.5 eV and 2.1 at 9.5 eV.", "Sunlight (AM1.5G) offers 2.7 mA/cm² above the band gap of 2.86 eV, of which a film 500 nm thick on a mirror, with no reflection at its front, absorbs 0.4 by direct transitions. With only the radiative loss of a perfect absorber with that gap, a film's efficiency would be 0.9%.", "The remaining notes are on the crystal's structure and ground state.", "The crystal's relaxation moved far from the starting structure."]}, "run_times": {"this_property": ["HSE06 single point with band energies (12 atoms, 36 k-points, bands at 3 k-points): 18 s on 16 vCPUs (Intel Xeon).", "r²SCAN+rVV10 single point with independent-particle optics (12 atoms, 72 k-points, 36-point k-mesh for the optics, 102 bands, k·p interpolation between the k-points): 77 s on 4 vCPUs (Intel Xeon).", "r²SCAN+rVV10 single point with independent-particle optics (12 atoms, 72 k-points, 1 k-point for the optics, 21 empty bands): 47 s on 4 vCPUs (Intel Xeon).", "Together these used 13 vCPU-minutes."]}}